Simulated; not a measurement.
{"formula": "OsSe2Br12", "space_group": "C2/m", "property": "relaxed structure and formation energy", "method": {"name": "r²SCAN+rVV10", "program": "dft", "known_error": "On crystals of molecules or chains in our tests, it missed measured formation enthalpies by 0.07 eV per atom and volumes by 3% on average. Its competing phases and elements may have used any of our builds. Put on one zero, their energies agreed within 0.13 meV per atom in nine of ten, but about one magnetic run in fifty ended in another state."}, "notes": ["A learned potential took the relaxation's first steps, and DFT finished it. No distortion of lower symmetry was looked for, except any that an order of spins or orbitals brings, so the crystal may be unstable against one.", "The values with spin–orbit coupling rest on a further run, with no atom moved and the spins started along c. All the others leave it out.", "The hull is built from a list of measured and predicted phases of these elements, in the same method. Most of those were relaxed by a learned potential and then loosely by DFT, which in a few left the potential's cell as it was.", "In our tests the cohesive energies of 22 transition metals missed by 0.4 eV per atom on average, and a compound carries its elements' errors in proportion.", "The cohesive energy is relative to free atoms, and not to free molecules.", "A label such as Br1 counts that element's sites, in the structure's order.", "The formation energy is relative to hcp Os, trigonal Se and solid Br₂.", "Our list of phases has no other structure of this formula, so none was compared.", "Its gap is called direct or indirect in the zone of the magnetic cell, which is twice as large as the crystal's primitive cell and folds its bands.", "Without a U, the gap in r²SCAN+rVV10 of a compound with moments on an open d shell can be several times too narrow.", "The magnetic orders were compared without spin–orbit coupling, which is strong on Os, and can change which is lowest.", "r²SCAN+rVV10 can choose the wrong magnetic order, or give one to a crystal that really has none."], "structure": {"cell": {"a": 14.012, "b": 11.118, "c": 6.427, "beta": 114.08}, "sites": [["Os", "2a", 0, 0, 0], ["Se", "4i", 0.2837, 0, 0.2804], ["Br", "4i", 0.1213, 0, 0.8074], ["Br", "4i", 0.3597, 0, 0.6851], ["Br", "8j", 0.1095, 0.1572, 0.2643], ["Br", "8j", 0.1246, 0.3373, 0.7915]], "relaxed_in": "r²SCAN+rVV10", "before_relaxation": {"source": "a calculated one from the Materials Project", "space_group": "C2/m", "cell": {"a": 14.174, "b": 11.396, "c": 6.679, "beta": 112.14}, "sites": [["Os", "2a", 0, 0, 0], ["Se", "4i", 0.2787, 0, 0.268], ["Br", "4i", 0.1254, 0, 0.8215], ["Br", "4i", 0.3498, 0, 0.6525], ["Br", "8j", 0.1039, 0.1531, 0.2533], ["Br", "8j", 0.1289, 0.3417, 0.7992]]}}, "values": {"formation_energy_eV_per_atom": -0.176, "energy_above_hull_meV_per_atom": 2, "cohesive_energy_eV_per_atom": 2.29, "band_gap_eV": 0.44, "gap_is_direct": false, "least_direct_gap_eV": 0.49, "density_g_per_cm3": 4.75, "volume_Å3_per_atom": 30.47, "magnetic_order": "antiferromagnetic", "kind_of_order_is_decided_in_this_method": true, "net_moment_μB_per_formula_unit": 0.0, "formation_energy_with_spin_orbit_eV_per_atom": -0.18, "band_gap_with_spin_orbit_eV": 0.44, "dimensions_of_bonding": 0, "is_polar": false, "nearest_neighbours_Å": {"Se–Br": 2.37, "Os–Br": 2.48}, "neighbours": {"Os": "6 Br at 2.48 Å [OsBr₆ octahedron]", "Se": "6 Br (3 at 2.37 to 2.38 and 3 at 2.96 to 2.97 Å) [SeBr₃ trigonal pyramid]", "Br1": "1 Os at 2.48 Å and 1 Se at 2.96 Å (Os–Br–Se 83°)", "Br2": "1 Se at 2.38 Å", "Br3": "1 Os at 2.48 Å and 1 Se at 2.97 Å (Os–Br–Se 83°)", "Br4": "1 Se at 2.37 Å"}, "lowest_mixture_of_other_formulas": [{"formula": "SeBr4", "space_group": "C2/c", "share_of_atoms": 0.615, "formation_energy_eV_per_atom": -0.154, "structure_is_by_analogy": true}, {"formula": "OsBr5", "space_group": "P-1", "share_of_atoms": 0.369, "formation_energy_eV_per_atom": -0.213, "structure_is_from": "OQMD"}, {"formula": "OsSe2", "space_group": "Pa-3", "share_of_atoms": 0.015, "formation_energy_eV_per_atom": -0.288, "structure_is_from": "the Materials Project"}], "energy_above_that_mixture_meV_per_atom": 2}, "notes_on_the_results": {"notes": ["Through its 6 Br, Os shares faces with 2 Se. Through its 6 Br, Se shares a face with 1 Os.", "The strongest bonds, judged by their lengths, form separate OsBr₆ and SeBr₃ groups, and the shortest contact between those is Se–Br at 2.96 Å."]}, "run_times": {"relaxation_and_ground_state": ["r²SCAN+rVV10 single point (15 atoms, 24 k-points, spin-polarised): 18 s on 4 vCPUs (Intel Xeon 6975P-C).", "r²SCAN+rVV10 single point (15 atoms, 96 k-points, spin-polarised): 17 s on 16 vCPUs (Intel Xeon).", "r²SCAN+rVV10 relaxation, 4 runs (spin-polarised): from 15 s (15 atoms, 96 k-points, 2 steps) to 29 s (30 atoms, 48 k-points, 3 steps) on 16 vCPUs (AMD EPYC), summing to 88 s.", "r²SCAN+rVV10 single point (15 atoms, 45 k-points, light settings): 13 s on 4 vCPUs (AMD EPYC).", "r²SCAN+rVV10 single point, 10 runs (spin-polarised, light settings): from 7 s (15 atoms, 45 k-points) to 19 s (30 atoms, 24 k-points) on 16 vCPUs (AMD EPYC), summing to 2.2 min.", "r²SCAN+rVV10 single point with band energies, 4 runs (30 atoms, spin-polarised): from 27 s (48 k-points, bands at 15 k-points) to 57 s (16 k-points, bands at 12 k-points) on 16 vCPUs, summing to 2.8 min.", "r²SCAN+rVV10+SOC single point with band energies (30 atoms, 16 k-points, bands at 12 k-points): 13 min on 16 vCPUs (Intel Xeon).", "Together these used 5.4 vCPU-hours."]}}